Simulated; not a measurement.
{"formula": "TaW3", "space_group": "Fm-3m", "property": "optical response and colour of a metal", "method": {"name": "r²SCAN", "program": "dft", "known_error": "In our tests on 21 metals, its reflectance near 633 nm missed the measured one by 4 percentage points in the median, but by 19 to 28 in copper, TiN and AuAl₂, and in an earlier test by 38 in VN."}, "notes": ["The spectrum is that of independent particles, without local fields or spin–orbit coupling. The free electrons' damping isn't calculated, but taken as 0.1 eV. The transitions between bands are smeared by 0.1 eV, and their lifetimes, which would smooth peaks and dips, are left out.", "A reflectance is a flat surface's at normal incidence, and the colour is that of its mirror reflection in daylight. They and ε are means over polarisations. The film is free-standing and has that mean ε, and the sunlight is AM1.5G. The sphere is far smaller than the wavelength, and a value for a range is a mean over photon energy.", "The lowest plasmon is taken as the first energy at which ε₁ rises through zero with an ε₂ under 2, or under 5 if that zero is sharp."], "structure": {"cell": {"a": 6.39}, "sites": [["Ta", "4a", 0, 0, 0], ["W", "4b", 0.5, 0.5, 0.5], ["W", "8c", 0.25, 0.25, 0.25]], "relaxed_in": "r²SCAN", "starting_structure": "a calculated one from the Open Quantum Materials Database"}, "values": {"unscreened_plasma_energy_of_free_electrons_eV": 7.05, "lowest_plasmon_eV": null, "interband_onset_eV": null, "reflectance_percent": {"450 nm": 52, "550 nm": 51, "633 nm": 59, "650 nm": 61}, "permittivity_at_633_nm": {"ε1": -4.7, "ε2": 22}, "interband_ε2": {"0.5 eV": 40, "0.75 eV": 36, "1 eV": 28, "1.25 eV": 32, "1.5 eV": 30, "2 eV": 20, "3 eV": 19, "5 eV": 17}, "plasmonic_quality_−ε1/ε2_at_633_nm": 0.22, "colour_CIELAB": {"L*": 78, "a*": 3, "b*": 1, "C*": 4}, "sunlight_absorbed_by_an_opaque_piece_percent": 37, "daylight_through_a_10_nm_film_percent": 22, "absorption_of_a_small_sphere_in_water_um2_per_um3": {"400 to 700 nm": 12, "700 to 1350 nm": 4.4}, "mean_interband_ε2_from_800_to_2500_nm": 33}, "ground_state": {"method": "r²SCAN", "program": "dft", "energy_above_hull_meV_per_atom": 6, "magnetic_order": "none"}, "notes_on_the_results": {"notes": ["The mean ε₁ first rises through zero at 2.14 eV, but with an ε₂ of 19 that is too damped to count as a plasmon. The mean ε has no plasmon up to 24 eV.", "Up to 8 eV, the mean ε₂ of the transitions between bands has local peaks of 40 at 0.6 eV and 24 at 5.4 eV. It is already over 1 at 0.3 eV, the lowest energy that is looked at, so no onset is given.", "Between 0.5 and 5 eV, a small sphere of it in water absorbs with its most prominent peak at 4.72 eV, where its cross-section for each volume is 28 μm² per μm³ and ε is 2.8 + 16i. The sphere's plasmon needs ε₁ near −3.5 and a small ε₂."]}, "run_times": {"this_property": ["r²SCAN single point with independent-particle optics (4 atoms, 1,024 k-points, 41 empty bands): 77 s on 4 vCPUs (AMD EPYC)."]}}